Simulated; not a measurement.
{"formula": "GdRh4B4", "space_group": "P4_2/nmc", "property": "magnetic moments under pressure", "method": {"name": "r²SCAN, from cells of slightly less and more volume with the shape and atoms relaxed, at 0 K", "program": "dft", "known_error": "In our tests of r²SCAN on three strongly magnetic metals, the net moment's fall with pressure was within 12% of the measured one in two of them, but three times too small in YFe₂, and in 29 crystals whose d ln m/d ln V was 1 or more, another meta-GGA found no magnetic order in half, and typically differed by a factor of two in the rest."}, "notes": ["The remaining notes are on the crystal's structure and ground state.", "A real form can lie above another if it is made at high pressure or temperature. DFT can also misrank two forms, as r²SCAN puts rutile above anatase, and hcp Co above bcc.", "r²SCAN can choose the wrong magnetic order in a metal."], "caution": "The crystal's structure or ground state is in some doubt; see the notes after the results.", "values": {"log_moment_slope_with_log_volume": 0.02, "hydrostatic_bulk_modulus_GPa": 241}, "structure": {"origin_choice": 2, "cell": {"a": 5.318, "c": 7.442}, "sites": [["Gd", "2a", 0.75, 0.25, 0.75], ["Rh", "8g", 0.25, 0.5016, 0.6053], ["B", "8g", 0.25, 0.0803, 0.9008]], "relaxed_in": "r²SCAN", "starting_structure": "a calculated one from the Materials Project"}, "ground_state": {"method": "r²SCAN", "program": "dft", "energy_above_hull_meV_per_atom": 25, "magnetic_order": "antiferromagnetic", "kind_of_order_is_decided_in_this_method": false}, "notes_on_the_results": {"notes": ["With 2% less and more volume (steps of 0.02 in ln V), and the shape and atoms relaxed, in the same magnetic order, the pressure changes by +5.03 and −4.60 GPa, which is a bulk modulus of 241 GPa. Each 1% of volume changes a by 0.33% and c by 0.34%.", "The integral of the spin density's size, which is 0.81 μB per atom, changes by −0.05% when squeezed and by +0.05% when stretched, so d ln m/d ln V is 0.02.", "The remaining notes are on the crystal's structure and ground state.", "Another structure of this formula, one built by analogy with a form of GdIr₄B₄, in space group P4_2/n, lies 23 meV per atom below the crystal.", "The magnetic order is undecided, since the lowest states are too close to rank with confidence."]}, "run_times": {"this_property": ["r²SCAN relaxation in a fixed cell, 5 runs (18 atoms, 490 k-points, spin-polarised): from 40 s (2 steps) to 62 s (4 steps) on 16 vCPUs (AMD EPYC), summing to 4.1 min."]}}